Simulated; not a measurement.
{"property": "how strain changes a hop's barrier", "host": "fluorite-type CoSi2", "formula": "CoSi2", "defect": "Ru on a site of Co paired with a vacancy of Co", "symbol": "Ru_Co–v_Co", "method": "Plane-wave PAW DFT, in a supercell of 96 sites with 5×5×5 k-points, Methfessel–Paxton smearing of 0.2 eV and the defect's own symmetry, at 0 K and without vibrations, dispersion or spin–orbit coupling. The starts are the lowest form and the highest saddle of the lowest path for long-range travel that a search with elastic bands had found in r²SCAN, without strain and with an older build. That path keeps the vacancy within 5.2 Å of the guest. PBEsol relaxed the atoms to 0.005 eV/Å without strain, and to 0.01 at each strain of the series. The saddle, to twice those forces, came from a minimum-mode search on 2×2×2 k-points that tested its curvature and order once but not its ends, and was mostly followed by relaxations across that mode and our own Newton steps along it. r²SCAN and RPBE each moved the atoms again, without strain. Each method has its own lattice and elastic constants, and its cutoff's middle is 390 eV in PBEsol, 570 eV in r²SCAN and 390 eV in RPBE. Each relaxed cell was searched for lower electronic states of that symmetry. A strained one starts from the unstrained structure and magnetic order, so another form may come lower under strain. Dipoles come from the stress less the perfect supercell's, averaged over the defect's own symmetry.", "known_error": "This kind missed its check against measurements. The main methods missed five measured migration volumes, all small and four of them in metals, by 93% of their mean size on average, and one in its sign. PBEsol came within 15% on average of ten activation volumes of diffusion in Cu, Ag, Au and Al, but those are mostly the vacancy's formation. Five interstitials' anisotropies at rest in bcc metals came within 4% on average, though four were measured only as one range. No compound or saddle's anisotropy was checked. The k-mesh suits the barrier and the migration volume, in which its error mostly cancels, but is coarse for each state's own relaxation volume and dipole. ", "definitions": "Strain and stress are positive in tension. The conventional cell's a lies along x and its b in the plane of x and y, and tensors are listed as xx, yy, zz, yz, xz and xy. The elastic dipole is minus the formation energy's slope in the strain, with the atoms' chemical potentials fixed. The relaxation volume is that energy's slope in the pressure, where 1 Å³ is 6.24 meV/GPa. It's the crystal's change of volume at a fixed number of sites. An atom's listed neighbours are only its nearest, and may leave out bonds that are over about a tenth longer. So these volumes and the series leave out the new site that a vacancy's atom may take elsewhere, which its formation volume and enthalpy would include. The barrier is the saddle's energy over the lowest form's, which needn't lie beside it, and leaves out the defect's formation. The migration dipole is the saddle's less the mean over the lowest form's orientations, and a positive migration volume means that pressure raises the barrier. Under biaxial strain the crystal is a film on the named plane with a free face, and under uniaxial stress a bar along the named direction with free sides, both by linear elasticity. Slopes are for the printed orientation under each equivalent plane or direction. The series takes at each sign the one that lowers the energy most, as if the defect could turn, and does so for the form and the saddle separately, so it gives the easiest copy of this hop, which needn't be enough for long-range travel. The barrier's slopes hold only while a strain splits the lowest form's orientations by less than kT.", "notes": ["Another saddle on the path lay within 0.15 eV of this one, and could become the highest under strain.", "The series changes the barrier by more than the margin at which the search met another form. No such rival was strained, so at the larger strains this needn't be the barrier to travel."], "host_crystal": {"space_group": "Fm-3m", "a_b_c_Å": {"PBEsol": [5.312, 5.312, 5.312], "r²SCAN": [5.315, 5.315, 5.315], "RPBE": [5.391, 5.391, 5.391]}, "volume_per_atom_Å3": {"PBEsol": 12.49, "r²SCAN": 12.51, "RPBE": 13.05}, "bulk_modulus_GPa": {"PBEsol": 194, "r²SCAN": 197, "RPBE": 171}, "elastic_constants_in_PBEsol_GPa": {"C11": 263, "C12": 160, "C44": 96}}, "lowest_form": {"structure_in_PBEsol": {"point_group_within_0.04_Å": "m", "in_words": "One Ru has 8 Si at 2.34 to 2.62 Å, and lies 0.41 Å from a site of Co, which in the perfect crystal has 8 neighbours at a mean 2.30 Å. A site of Co, which in the perfect crystal has 8 neighbours at a mean 2.30 Å, is empty, with 1 Si at 1.73 Å and 7 Si at 2.23 to 2.35 Å from its middle. The host's other largest moves are Si by 0.61 Å.", "nearest_atoms_Å": ["Ru 1.23 -1.23 -0.15", "Si -0.31 0.31 -1.00", "Si 0.01 -0.01 1.52", "Si -2.53 2.53 1.47", "Si -2.56 -0.08 1.48", "Si 0.08 2.56 1.48", "Si -2.54 2.54 -1.20", "Si 0.10 2.63 -1.19", "Si -2.63 -0.10 -1.19", "Si 0.04 -2.94 -1.25", "Si 2.94 -0.04 -1.25", "Si 2.80 -2.80 -1.23", "Si 2.77 -0.09 1.46", "Si 0.09 -2.77 1.46", "Si 2.71 -2.71 1.41"]}, "Bader_charges_and_volumes_in_PBEsol": "Ru -1.31 e and 18.6 Å³; the perfect host's Co -1.17 e and 13.5 Å³; the perfect host's Si +0.58 e and 12.0 Å³", "elastic_dipole_eV": {"PBEsol": [2.4, 2.4, -1.1, 1.5, -1.5, -0.3], "r²SCAN": [3.1, 3.1, -0.1, 1.7, -1.7, -0.4], "RPBE": [1.7, 1.7, -1.1, 1.5, -1.5, -0.6]}, "relaxation_volume_Å3": {"PBEsol": 1.0, "r²SCAN": 1.7, "RPBE": 0.7}}, "saddle": {"structure_in_PBEsol": {"point_group_within_0.04_Å": "m", "in_words": "One Ru lies between the sites, with 4 Si at 2.25 Å. A site of Co, which in the perfect crystal has 8 neighbours at a mean 2.30 Å, is empty, with 4 Si at 2.25 to 2.29 Å and 4 Si at 2.65 to 2.67 Å from its middle. A site of Co, which in the perfect crystal has 8 neighbours at a mean 2.30 Å, is empty, with 8 Si at 2.15 to 2.33 Å from its middle. The host's other largest moves are Si by 0.40 Å, Si by 0.40 Å, Si by 0.39 Å and Si by 0.39 Å.", "nearest_atoms_Å": ["Ru 0.90 0.14 0.00", "Si -0.79 0.06 -1.49", "Si -0.79 0.06 1.49", "Si -3.05 2.56 1.31", "Si -3.05 2.56 -1.31", "Si 2.47 -0.02 1.60", "Si -0.45 -2.62 -1.34", "Si 2.47 -0.02 -1.60", "Si -0.45 -2.62 1.34", "Si 2.24 -2.65 1.35", "Si 2.24 -2.65 -1.35", "Si -0.45 2.65 1.29", "Si -0.45 2.65 -1.29", "Si -3.17 -0.05 1.34", "Si -3.17 -0.05 -1.34"]}, "Bader_charges_and_volumes_in_PBEsol": "Ru -1.21 e and 18.9 Å³", "elastic_dipole_eV": {"PBEsol": [13.8, -1.0, 9.7, 0.0, 0.0, 0.7], "r²SCAN": [14.8, 0.5, 11.5, 0.0, 0.0, 0.9], "RPBE": [12.5, -0.1, 9.1, 0.0, 0.0, 0.8]}, "relaxation_volume_Å3": {"PBEsol": 6.1, "r²SCAN": 7.3, "RPBE": 6.7}}, "hop": {"largest_moves_between_its_ends": "Ru by (-0.1, -2.3, 0.4) Å", "barrier_eV": {"PBEsol": 2.3, "r²SCAN": 2.4, "RPBE": 2.17}, "migration_dipole_eV": {"PBEsol": [12.5, -2.3, 8.4, 0.0, 0.0, 0.7], "r²SCAN": [12.8, -1.5, 9.4, 0.0, 0.0, 0.9], "RPBE": [11.7, -0.8, 8.3, 0.0, 0.0, 0.8]}, "migration_volume_Å3": {"PBEsol": 5.1, "r²SCAN": 5.6, "RPBE": 6.0}, "slopes_of_the_barrier": {"meV_per_%_of_biaxial_strain": {"(0 0 1)": {"PBEsol": 0, "r²SCAN": 1, "RPBE": -5}, "(0 1 0)": {"PBEsol": -237, "r²SCAN": -240, "RPBE": -210}, "(1 0 0)": {"PBEsol": 91, "r²SCAN": 75, "RPBE": 72}}, "meV_per_%_of_strain_under_uniaxial_stress": {"[1 0 0]": {"PBEsol": -102, "r²SCAN": -98, "RPBE": -88}, "[0 1 0]": {"PBEsol": 102, "r²SCAN": 99, "RPBE": 85}, "[0 0 1]": {"PBEsol": -45, "r²SCAN": -52, "RPBE": -41}}}, "classical_rates_with_an_assumed_prefactor_of_1e13_per_s": {"at_400_°C": {"log10_of_hops_per_s": {"PBEsol": -4.2, "r²SCAN": -4.9, "RPBE": -3.3}, "factor_at_1_GPa_of_pressure": {"PBEsol": 0.58, "r²SCAN": 0.55, "RPBE": 0.53}, "range_of_the_methods_in_decades": 1.7}}}, "agreement_of_the_methods": "Each of the defect's volumes and slopes has 3 methods. Of the 8 that aren't close to zero, they agree on every sign, and their range is a median 16% of the largest size.", "series_in_PBEsol": {"hydrostatic_pressure": {"volume_change_%": [-1.5, 0.0, 1.5], "pressure_GPa": [3.02, 0.0, -2.81], "lowest_form": {"mean_distance_from_Ru_to_its_8_nearest_Si_Å": [2.434, 2.443, 2.451], "mean_distance_from_an_empty_site_of_Co_to_its_neighbours_Å": [2.204, 2.225, 2.247]}, "saddle": {"mean_distance_from_Ru_to_its_4_nearest_Si_Å": [2.244, 2.252, 2.26], "mean_distance_from_an_empty_site_of_Co_to_its_neighbours_Å": [2.344, 2.361, 2.379]}, "barrier_eV": [2.392, 2.298, 2.205]}, "biaxial_strain_on_(0 0 1)_unless_another_is_named": {"strain_%": [-2.0, -1.0, 0.0, 1.0, 2.0], "stress_GPa": [-4.57, -2.27, 0.0, 2.28, 4.63], "volume_change_per_unit_strain": 0.78, "lowest_form": {"plane": ["(0 1 0)", "(0 1 0)", null, "(0 0 1)", "(0 0 1)"], "mean_distance_from_Ru_to_its_8_nearest_Si_Å": [2.422, 2.438, 2.443, 2.453, 2.463], "mean_distance_from_an_empty_site_of_Co_to_its_neighbours_Å": [2.208, 2.213, 2.225, 2.231, 2.239]}, "saddle": {"plane": ["(1 0 0)", "(1 0 0)", null, "(0 1 0)", "(0 1 0)"], "mean_distance_from_Ru_to_its_4_nearest_Si_Å": [2.258, 2.255, 2.252, 2.268, 2.285], "mean_distance_from_an_empty_site_of_Co_to_its_neighbours_Å": [2.34, 2.349, 2.361, 2.372, 2.383]}, "barrier_eV": [2.231, 2.245, 2.298, 2.131, 1.996]}, "uniaxial_stress_along_[1 0 0]_unless_another_is_named": {"strain_%": [-1.0, 0.0, 1.0], "stress_GPa": [-1.47, 0.0, 1.36], "volume_change_per_unit_strain": 0.24, "lowest_form": {"direction": ["[0 0 1]", null, "[1 0 0]"], "mean_distance_from_Ru_to_its_8_nearest_Si_Å": [2.444, 2.443, 2.445], "mean_distance_from_an_empty_site_of_Co_to_its_neighbours_Å": [2.218, 2.225, 2.227]}, "saddle": {"direction": ["[0 1 0]", null, "[1 0 0]"], "mean_distance_from_Ru_to_its_4_nearest_Si_Å": [2.258, 2.252, 2.258], "mean_distance_from_an_empty_site_of_Co_to_its_neighbours_Å": [2.36, 2.361, 2.363]}, "barrier_eV": [2.234, 2.298, 2.219]}}, "run_times": ["PBEsol relaxation and search for lower states of the perfect supercell, in the DFT code (96 atoms): 67 s on 16 vCPUs (AMD EPYC).", "PBEsol relaxation and search for lower states, in the DFT code (95 atoms): 639 s on 16 vCPUs (AMD EPYC).", "PBEsol relaxations and searches for lower states under strain of the perfect supercell, in the DFT code, 7 runs (96 atoms): 113 to 405 s each on 16 vCPUs (AMD EPYC).", "PBEsol relaxations and searches for lower states under strain, in the DFT code (95 atoms): 1,272 s on 16 vCPUs (AMD EPYC).", "PBEsol relaxations and searches for lower states under strain, in the DFT code, in which at least one calculation stopped for want of memory, 2 runs (95 atoms): 429 to 1,232 s each on 16 vCPUs (AMD EPYC).", "PBEsol relaxations and searches for lower states under strain, in the DFT code, 2 runs (95 atoms): 669 to 1,832 s each on 32 vCPUs (AMD EPYC).", "PBEsol saddle search, in the DFT code (95 atoms): 250 s on 16 vCPUs (AMD EPYC).", "PBEsol saddle search and search for lower states, in the DFT code (95 atoms): 826 s on 16 vCPUs (AMD EPYC).", "PBEsol saddle searches and searches for lower states under strain, in the DFT code, 3 runs (95 atoms): 1,205 to 2,412 s each on 16 vCPUs (AMD EPYC).", "r²SCAN relaxation and search for lower states of the perfect supercell, in the DFT code (96 atoms): 124 s on 16 vCPUs (AMD EPYC).", "r²SCAN relaxation and search for lower states, in the DFT code, in which at least one calculation stopped for want of memory (95 atoms): 1,041 s on 16 vCPUs (AMD EPYC).", "r²SCAN relaxation and search for lower states, in the DFT code (95 atoms): 1,145 s on 32 vCPUs (AMD EPYC).", "r²SCAN saddle search and search for lower states, in the DFT code, in which at least one calculation stopped for want of memory (95 atoms): 1,174 s on 16 vCPUs (AMD EPYC).", "r²SCAN saddle search and search for lower states, in the DFT code (95 atoms): 1,282 s on 32 vCPUs (AMD EPYC).", "RPBE relaxation and search for lower states of the perfect supercell, in the DFT code (96 atoms): 47 s on 16 vCPUs (AMD EPYC).", "RPBE relaxation and search for lower states, in the DFT code (95 atoms): 622 s on 16 vCPUs (Intel Xeon).", "RPBE saddle search and search for lower states, in the DFT code (95 atoms): 663 s on 16 vCPUs (AMD EPYC)."]}